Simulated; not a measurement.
{"formula": "Sr4IrAg", "space_group": "C2/c", "property": "relaxed structure and formation energy", "method": {"name": "r²SCAN", "program": "our DFT code", "known_error": "On alloys and other crystals with few anions or none in our tests, it missed measured formation enthalpies by 0.05 eV per atom and volumes by 1.5% on average. Its competing phases and elements may have used any of our builds. Put on one zero, their energies agreed within 0.13 meV per atom in nine of ten, but about one magnetic run in fifty ended in another state."}, "notes": ["A learned potential took the relaxation's first steps, and DFT finished it. No distortion of lower symmetry was looked for, except any that an order of spins or orbitals brings, so the crystal may be unstable against one.", "The values with spin–orbit coupling rest on a further run, with no atom moved. All the others leave it out. In our tests on six compounds, our DFT code and VASP differed by 0.01 eV per atom on average in the coupling's effect on the formation energy.", "The hull is built from a list of measured and predicted phases of these elements, in the same method. Most of those were relaxed by a learned potential and then loosely by DFT, which in a few left the potential's cell as it was.", "In our tests the cohesive energies of 22 transition metals missed by 0.4 eV per atom on average, and a compound carries its elements' errors in proportion.", "The states at the Fermi level are averaged over about 0.1 eV.", "A label such as Sr1 counts that element's sites, in the structure's order.", "The formation energy is relative to fcc Sr (ferromagnetic in r²SCAN, unlike the real metal; the moments lower that metal by about 8 meV per Sr atom), fcc Ir and fcc Ag.", "Our list of phases has no other structure of this formula, so none was compared."], "structure": {"cell": {"a": 9.927, "b": 14.482, "c": 6.948, "beta": 122.7}, "sites": [["Sr", "8f", 0.1158, 0.1685, 0.0882], ["Sr", "8f", 0.2135, 0.439, 0.2823], ["Ir", "4e", 0, 0.0004, 0.25], ["Ag", "4e", 0, 0.6369, 0.25]], "relaxed_in": "r²SCAN", "before_relaxation": {"source": "a calculated one from the Alexandria database", "space_group": "C2/c", "cell": {"a": 9.938, "b": 14.568, "c": 6.92, "beta": 121.91}, "sites": [["Sr", "8f", 0.1157, 0.1687, 0.0869], ["Sr", "8f", 0.2136, 0.4383, 0.2863], ["Ir", "4e", 0, 0.0003, 0.25], ["Ag", "4e", 0, 0.6365, 0.25]]}}, "values": {"formation_energy_eV_per_atom": -0.201, "energy_above_hull_meV_per_atom": 42, "cohesive_energy_eV_per_atom": 3.06, "band_gap_eV": 0.0, "states_at_fermi_level_per_eV_per_atom": 0.56, "unenhanced_sommerfeld_coefficient_mJ_per_K2_per_mol_of_atoms": 1.32, "density_g_per_cm3": 5.14, "volume_Å3_per_atom": 35.02, "magnetic_order": "none", "formation_energy_with_spin_orbit_eV_per_atom": -0.185, "band_gap_with_spin_orbit_eV": 0.0, "states_at_fermi_level_with_spin_orbit_per_eV_per_atom": 0.58, "dimensions_of_bonding": 3, "is_polar": false, "nearest_neighbours_Å": {"Sr–Ir": 3.07, "Sr–Ag": 3.3}, "neighbours": {"Sr1": "2 Ir at 3.15 Å, 2 Ag at 3.37 and 3.44 Å and 8 Sr at 3.62 to 4.21 Å", "Sr2": "2 Ir at 3.07 and 3.10 Å, 2 Ag at 3.30 and 3.50 Å and 8 Sr at 3.62 to 4.09 Å", "Ir": "8 Sr (2 at 3.07, 2 at 3.10 and 4 at 3.15 Å) and 2 Ir at 3.47 Å", "Ag": "8 Sr at 3.30 to 3.50 Å"}, "lowest_mixture_of_other_formulas": [{"formula": "Sr6Ir", "space_group": "Pnma", "share_of_atoms": 0.467, "formation_energy_eV_per_atom": -0.158, "structure_is_from": "Alexandria"}, {"formula": "SrAg", "space_group": "Pnma", "share_of_atoms": 0.333, "formation_energy_eV_per_atom": -0.289, "structure_is_from": "the Materials Project"}, {"formula": "SrIr", "space_group": "P6_3/mmc", "share_of_atoms": 0.2, "formation_energy_eV_per_atom": -0.361, "structure_is_by_analogy": true}], "energy_above_that_mixture_meV_per_atom": 42}, "notes_on_the_results": {"notes": ["No lower state came from starting with parallel spins."]}, "run_times": {"relaxation_and_ground_state": ["The learned potential PET-MAD, first guess at the structure, which DFT may not use (12 atoms): 13 s on 4 vCPUs (AMD EPYC).", "Our DFT code, r²SCAN single point, 2 runs (12 atoms): 29 s (80 k-points, light settings) and 50 s (24 k-points, spin-polarised) on 4 vCPUs (Intel Xeon).", "Our DFT code, r²SCAN single point, 2 runs (12 atoms, 80 k-points, spin-polarised, light settings): 23 to 24 s each on 16 vCPUs (Intel Xeon).", "Our DFT code, r²SCAN relaxation, 2 runs (12 atoms): 35 s (224 k-points, 2 steps) and 36 s (90 k-points, 5 steps) on 16 vCPUs (Intel Xeon).", "Our DFT code, r²SCAN single point with band energies (12 atoms, 120 k-points, bands at 171 k-points): 17 s on 16 vCPUs (AMD EPYC).", "Our DFT code, r²SCAN single point with density of states (12 atoms, 54 k-points, 432-point k-mesh for the density of states): 15 s on 16 vCPUs (Intel Xeon).", "Our DFT code, r²SCAN+SOC single point with density of states (12 atoms, 54 k-points, 432-point k-mesh for the density of states): 2.2 min on 16 vCPUs (Intel Xeon).", "Together these used 82 vCPU-minutes."]}}